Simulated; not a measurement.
{"formula": "Ti4ON3", "space_group": "Pm-3m", "property": "core-level shift in X-ray photoemission", "of": {"line": "Ti 2p", "reference": "titanium, in space group 194"}, "method": {"name": "r²SCAN without spin–orbit coupling, with a core electron lifted to the Fermi level on one atom in a supercell of 64 atoms, and the valence electrons relaxed (ΔSCF). Our own script subtracts the reference crystal's result", "program": "VASP 6.6.1", "known_error": "In our tests on 43 lines of metals it missed the measured shifts by 0.3 eV on average, and Pd's and Pt's in intermetallics were about 0.6 too high."}, "notes": ["The sites of Ti are numbered as the structure lists them, and a value without a site is the mean over its atoms.", "A positive shift is a higher binding energy than the reference's. The initial-state part is from the level's depth in the ground state, and the screening part is positive where the hole is screened less well than in the reference. Satellites, vibrations and surfaces are left out.", "The level's depth is from the crystal's own cell, and the screening part from two runs of the supercell with the same settings, with the hole and without. There the hole's atom is a species of its own, and the others may have softer PAW files.", "The reference was calculated at its measured structure."], "values": {"binding_energy_from_the_fermi_level_eV": 454.67, "binding_energy_shift_eV": 0.87, "initial_state_part_eV": 1.09, "screening_part_eV": -0.22, "binding_energy_from_the_fermi_level_by_site_eV": {"Ti1": 454.73, "Ti2": 454.65}, "binding_energy_shift_by_site_eV": {"Ti1": 0.93, "Ti2": 0.85}, "initial_state_part_by_site_eV": {"Ti1": 1.08, "Ti2": 1.1}, "screening_part_by_site_eV": {"Ti1": -0.15, "Ti2": -0.24}, "counted_from": "the Fermi level", "reference_counted_from": "the Fermi level"}, "structure": {"cell": {"a": 4.238}, "sites": [["Ti", "1a", 0, 0, 0], ["Ti", "3c", 0, 0.5, 0.5], ["O", "1b", 0.5, 0.5, 0.5], ["N", "3d", 0.5, 0, 0]], "relaxed_in": "r²SCAN", "starting_structure": "an ordered model of a disordered alloy, made by putting other elements into a structure from the Materials Project or the Crystallography Open Database and relaxing it with the learned potential PET-OMat"}, "ground_state": {"method": "r²SCAN", "program": "our DFT code", "energy_above_hull_meV_per_atom": 59, "magnetic_order": "none"}, "run_times": {"this_property": ["VASP, r²SCAN ground state with its core levels, 2 runs: 37 s (8 atoms, 1,372 k-points) and 37 s (2 atoms, 6,776 k-points) on 16 vCPUs (AMD EPYC).", "VASP, r²SCAN ΔSCF core-level binding energy from a ground state and a core-hole run, 3 runs: from 8.3 min (36 atoms, 4×4×4 k-mesh) to 15 min (64 atoms, 54 k-points) on 16 vCPUs (AMD EPYC), summing to 35 min.", "Together these used 9.8 vCPU-hours.", "Its runs, timed or not, include those on its reference."]}}